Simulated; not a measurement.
{"formula": "La2NiGa7", "space_group": "P-4m2", "property": "electric field gradients and quadrupole couplings", "method": {"name": "r²SCAN", "program": "our DFT code", "known_error": "In our tests on 74 crystals, 83 quadrupole couplings of various elements lay typically 10% from the measured ones, and within 25% four times in five, though small ones can be far off."}, "notes": ["The gradients are for atoms at rest. Vzz is the tensor's principal value of largest size. A coupling is the size of eQVzz/h, for the isotope's tabulated quadrupole moment Q (Stone, IAEA, INDC(NDS)-0833, 2021). A site's number counts its element's sites in the structure's order.", "The gradient at Ni is less sure than the known error says. In our repeats of gradients over 0.3 × 10²¹ V/m² that passed our other checks, our DFT code's and VASP's sizes differed by over a quarter at 17 of 48 sites of Ni and 12 of 44 of Ir, against 4% of all others."], "caution": "Some of these results are doubtful; see the notes after them.", "structure": {"cell": {"a": 4.308, "c": 10.43}, "sites": [["La", "2g", 0, 0.5, 0.2422], ["Ni", "1a", 0, 0, 0], ["Ga", "1b", 0.5, 0.5, 0], ["Ga", "1c", 0.5, 0.5, 0.5], ["Ga", "1d", 0, 0, 0.5], ["Ga", "2g", 0, 0.5, 0.6388], ["Ga", "2g", 0, 0.5, 0.8803]], "relaxed_in": "r²SCAN", "starting_structure": "a calculated one from the Alexandria database"}, "values": {"sites": {"La": {"Vzz_1e21_V_per_m2": -4.24, "asymmetry": 0.55, "isotope": "139La", "quadrupole_coupling_size_MHz": 21.1, "highest_NQR_line_MHz": 4.38}, "Ni": {"Vzz_1e21_V_per_m2": -1.26, "asymmetry": 0.0, "isotope": "61Ni", "quadrupole_coupling_size_MHz": 4.94, "highest_NQR_line_MHz": 2.47}, "Ga1": {"Vzz_1e21_V_per_m2": -4.61, "asymmetry": 0.0, "Vzz_axis": "along c", "isotope": "69Ga", "quadrupole_coupling_size_MHz": 19.1, "highest_NQR_line_MHz": 9.53}, "Ga2": {"Vzz_1e21_V_per_m2": -5.82, "asymmetry": 0.0, "Vzz_axis": "along c", "isotope": "69Ga", "quadrupole_coupling_size_MHz": 24.0, "highest_NQR_line_MHz": 12.0}, "Ga3": {"Vzz_1e21_V_per_m2": -6.25, "asymmetry": 0.0, "Vzz_axis": "along c", "isotope": "69Ga", "quadrupole_coupling_size_MHz": 25.9, "highest_NQR_line_MHz": 12.9}, "Ga4": {"Vzz_1e21_V_per_m2": 0.6, "asymmetry": 0.8, "Vzz_axis": "at right angles to c", "isotope": "69Ga", "quadrupole_coupling_size_MHz": 2.47, "highest_NQR_line_MHz": 1.36}, "Ga5": {"Vzz_1e21_V_per_m2": -4.8, "asymmetry": 0.37, "Vzz_axis": "at right angles to c", "isotope": "69Ga", "quadrupole_coupling_size_MHz": 19.9, "highest_NQR_line_MHz": 10.1}}}, "ground_state": {"method": "r²SCAN", "program": "our DFT code", "energy_above_hull_meV_per_atom": 63, "magnetic_order": "none"}, "notes_on_the_results": {"notes": ["At Ga4, a coarser mesh of k-points changes the gradient by 11%.", "By Löwdin's projections, Ga2's p orbital along the axis of Vzz holds 0.78 electrons, and the two across it 0.64 each on average; Ga3's p orbital along the axis of Vzz holds 0.77 electrons, and the two across it 0.63 each on average; Ga5's p orbital along the axis of Vzz holds 0.90 electrons, and the two across it 0.74 each on average. These counts move charge from anions to cations, so they compare only between sites with like neighbours, and to about 0.03 electron. In our tests an imbalance of under 0.2 electron followed the gradient poorly.", "At La and Ni, a coarser mesh of k-points may change the gradient by up to a quarter, or by 0.04 × 10²¹ V/m² where it is small.", "Where the asymmetry is near 1, Vzz's sign and axis say little.", "The remaining notes are on the crystal's structure and ground state.", "The crystal lies 63 meV per atom above another structure of this formula, one built by analogy with a form of La₂NiAl₇, in space group I4_1md."]}, "run_times": {"this_property": ["Our DFT code, r²SCAN single point with electric field gradients (10 atoms, 2,000 k-points): 37 s on 16 vCPUs (Intel Xeon).", "Our DFT code, r²SCAN single point with electric field gradients (10 atoms, 968 k-points): 1.8 min on 4 vCPUs (Intel Xeon).", "Our DFT code, r²SCAN single point (10 atoms, 432 k-points): 1.7 min on 4 vCPUs (Intel Xeon).", "Together these used 24 vCPU-minutes."]}}